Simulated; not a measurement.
{"material": "amorphous B₂Sr₂O₅ on 4H-SiC", "family": "amorphous insulators on GaN and silicon carbide", "design": {"channel": "4H-SiC", "host": "Sr", "guest": "B", "share": 0.5, "nitrogen": 0}, "what": "one periodic stack of amorphous B₂Sr₂O₅ and 4H-SiC(0001), with two interfaces", "formula": "Sr24B24C120H24O72Si120", "method": "Quenched from the melt with the learned potential PET-MAD, and partly relaxed in r²SCAN with the channel's inner planes held. The barriers use this stack's line-up, HSE06 edges for the channel, and dielectric-dependent PBE0 edges for the vibrating glass. The channel is two mirrored halves, whose backs are capped with hydrogen and face each other across a gap.", "check_against_measurements": {"summary": "Barriers for holes were compared with 18 photoemission values from three groups, mostly of simple oxides on GaN. A change of insulator within one group's values was 0.63 eV off, against 1.03 eV for predicting no change, but among the metal oxides alone it was hardly better than predicting no change. Barriers for electrons failed the same check (1.6 eV off, no better than no change), and oxynitrides, the interface's own dipole and the other properties are unchecked.", "properties": {"barrier for holes": {"bar": "missed, with an error in a change of 0.63 eV, where 0.5 was allowed and predicting no change gives 1.03", "least_change_taken_as_resolved": "0.65 eV"}}, "failed": {"barrier for electrons": "an error in a change of 1.63 eV, against a bar of 0.50 and 1.60 for predicting no change"}}, "known_limit": "Against 12 measured cases on GaN and SiC, ten of this method's conduction edges were within about 0.8 eV, as often high as low. MgO's was about 3 eV too low, and that of an oxide of Al and Ti 1.5 eV too high. So a change in the barrier for electrons between insulators was no better than predicting none.", "caveats": ["By our own rule, a cell is partly crystallised if its cations' strongest Bragg peak is over half a perfect crystal's. Glassy ones have 0.15 to 0.4 of it, and some lie between.", "The hybrid's gaps of these glasses can miss those of real films by about 2 eV either way. Silica's is 9.9 eV against a measured 8.9 (Afanas'ev and Stesmans, 2000), and MgO's barriers on GaN are 2.3 eV for holes and 0.1 for electrons, against a measured 1.2 and 2.8 (Supardan and colleagues, 2019)."], "quench_ps": 13.8, "partly_crystallised": false, "strongest_bragg_peak_of_the_cations": 0.205, "barriers_ev": {"electrons": -0.233, "holes": 3.824}, "r2scan_gap_at_one_k_point_ev": 1.493, "largest_force_left_ev_angstrom": 0.154, "structure_from_learned_potential": {"lattice_angstrom": [[9.228, 5.328, 0.0], [-9.228, 5.328, 0.0], [0.0, 0.0, 52.108]], "sites_fractional": [["Si", 0.997, 0.5023, 0.5243], ["Si", 0.1615, 0.8293, 0.5264], ["Si", 0.0006, 0.0057, 0.5288], ["Si", 0.1659, 0.3383, 0.527], ["Si", 0.341, 0.6693, 0.5256], ["Si", 0.3308, 0.1663, 0.5287], ["Si", 0.5005, 0.5049, 0.5258], ["Si", 0.6656, 0.8329, 0.5242], ["Si", 0.5027, 0.0047, 0.5248], ["Si", 0.6661, 0.3299, 0.5257], ["Si", 0.8363, 0.6687, 0.5244], ["Si", 0.826, 0.1664, 0.5265], ["C", 0.1702, 0.6673, 0.514], ["C", 0.3301, 0.9984, 0.5152], ["C", 0.1669, 0.17, 0.5151], ["C", 0.334, 0.5015, 0.5133], ["C", 0.5009, 0.8366, 0.513], ["C", 0.4992, 0.3346, 0.5155], ["C", 0.6686, 0.6674, 0.5131], ["C", 0.8329, 0.0022, 0.5147], ["C", 0.6657, 0.1679, 0.5121], ["C", 0.83, 0.499, 0.5128], ["C", 0.001, 0.8379, 0.514], ["C", 0.996, 0.3331, 0.5146], ["Si", 0.1679, 0.6671, 0.4777], ["Si", 0.332, 0.9996, 0.4782], ["Si", 0.1668, 0.1671, 0.4786], ["Si", 0.3331, 0.4998, 0.4775], ["Si", 0.4999, 0.834, 0.4772], ["Si", 0.4993, 0.3334, 0.4784], ["Si", 0.6671, 0.6665, 0.4772], ["Si", 0.8338, 0.0008, 0.4781], ["Si", 0.6669, 0.167, 0.4769], ["Si", 0.8322, 0.4992, 0.4771], ["Si", 0.0006, 0.8351, 0.4779], ["Si", 0.999, 0.3328, 0.478], ["C", 0.1667, 0.5, 0.4656], ["C", 0.3333, 0.8333, 0.4656], ["C", 0.1667, 1.0, 0.4656], ["C", 0.3333, 0.3333, 0.4656], ["C", 0.5, 0.6667, 0.4656], ["C", 0.5, 0.1667, 0.4656], ["C", 0.6667, 0.5, 0.4656], ["C", 0.8333, 0.8333, 0.4656], ["C", 0.6667, 1.0, 0.4656], ["C", 0.8333, 0.3333, 0.4656], ["C", 0.0, 0.6667, 0.4656], ["C", 0.0, 0.1667, 0.4656], ["Si", 0.1667, 0.5, 0.4293], ["Si", 0.3333, 0.8333, 0.4293], ["Si", 0.1667, 1.0, 0.4293], ["Si", 0.3333, 0.3333, 0.4293], ["Si", 0.5, 0.6667, 0.4293], ["Si", 0.5, 0.1667, 0.4293], ["Si", 0.6667, 0.5, 0.4293], ["Si", 0.8333, 0.8333, 0.4293], ["Si", 0.6667, 1.0, 0.4293], ["Si", 0.8333, 0.3333, 0.4293], ["Si", 0.0, 0.6667, 0.4293], ["Si", 0.0, 0.1667, 0.4293], ["C", 0.1667, 0.6667, 0.4172], ["C", 0.3333, 0.0, 0.4172], ["C", 0.1667, 0.1667, 0.4172], ["C", 0.3333, 0.5, 0.4172], ["C", 0.5, 0.8333, 0.4172], ["C", 0.5, 0.3333, 0.4172], ["C", 0.6667, 0.6667, 0.4172], ["C", 0.8333, 0.0, 0.4172], ["C", 0.6667, 0.1667, 0.4172], ["C", 0.8333, 0.5, 0.4172], ["C", 0.0, 0.8333, 0.4172], ["C", 0.0, 0.3333, 0.4172], ["Si", 0.1667, 0.6667, 0.3809], ["Si", 0.3333, 0.0, 0.3809], ["Si", 0.1667, 0.1667, 0.3809], ["Si", 0.3333, 0.5, 0.3809], ["Si", 0.5, 0.8333, 0.3809], ["Si", 0.5, 0.3333, 0.3809], ["Si", 0.6667, 0.6667, 0.3809], ["Si", 0.8333, 0.0, 0.3809], ["Si", 0.6667, 0.1667, 0.3809], ["Si", 0.8333, 0.5, 0.3809], ["Si", 0.0, 0.8333, 0.3809], ["Si", 0.0, 0.3333, 0.3809], ["C", 1.0, 0.5, 0.369], ["C", 0.1667, 0.8333, 0.369], ["C", 0.0, 0.0, 0.369], ["C", 0.1667, 0.3333, 0.369], ["C", 0.3333, 0.6667, 0.369], ["C", 0.3333, 0.1667, 0.369], ["C", 0.5, 0.5, 0.369], ["C", 0.6667, 0.8333, 0.369], ["C", 0.5, 1.0, 0.369], ["C", 0.6667, 0.3333, 0.369], ["C", 0.8333, 0.6667, 0.369], ["C", 0.8333, 0.1667, 0.369], ["Si", 1.0, 0.5, 0.3326], ["Si", 0.1667, 0.8333, 0.3326], ["Si", 0.0, 0.0, 0.3326], ["Si", 0.1667, 0.3333, 0.3326], ["Si", 0.3333, 0.6667, 0.3326], ["Si", 0.3333, 0.1667, 0.3326], ["Si", 0.5, 0.5, 0.3326], ["Si", 0.6667, 0.8333, 0.3326], ["Si", 0.5, 1.0, 0.3326], ["Si", 0.6667, 0.3333, 0.3326], ["Si", 0.8333, 0.6667, 0.3326], ["Si", 0.8333, 0.1667, 0.3326], ["C", 0.1667, 0.6667, 0.3205], ["C", 0.3333, 0.0, 0.3205], ["C", 0.1667, 0.1667, 0.3205], ["C", 0.3333, 0.5, 0.3205], ["C", 0.5, 0.8333, 0.3205], ["C", 0.5, 0.3333, 0.3205], ["C", 0.6667, 0.6667, 0.3205], ["C", 0.8333, 0.0, 0.3205], ["C", 0.6667, 0.1667, 0.3205], ["C", 0.8333, 0.5, 0.3205], ["C", 0.0, 0.8333, 0.3205], ["C", 0.0, 0.3333, 0.3205], ["H", 0.1667, 0.6667, 0.3], ["H", 0.3333, 0.0, 0.3], ["H", 0.1667, 0.1667, 0.3], ["H", 0.3333, 0.5, 0.3], ["H", 0.5, 0.8333, 0.3], ["H", 0.5, 0.3333, 0.3], ["H", 0.6667, 0.6667, 0.3], ["H", 0.8333, 0.0, 0.3], ["H", 0.6667, 0.1667, 0.3], ["H", 0.8333, 0.5, 0.3], ["H", 0.0, 0.8333, 0.3], ["H", 0.0, 0.3333, 0.3], ["Si", 0.9996, 0.5026, 0.9977], ["Si", 0.1654, 0.8349, 0.9974], ["Si", 0.0037, 0.004, 0.9988], ["Si", 0.1716, 0.3383, 0.0011], ["Si", 0.3294, 0.6618, 0.0017], ["Si", 0.3357, 0.1696, 0.998], ["Si", 0.4952, 0.5029, 0.002], ["Si", 0.6644, 0.834, 0.0085], ["Si", 0.5001, 0.0019, 0.9975], ["Si", 0.6688, 0.3393, 0.9977], ["Si", 0.8312, 0.6746, 0.9988], ["Si", 0.832, 0.1699, 0.9969], ["C", 0.1659, 0.6687, 0.0114], ["C", 0.3337, 0.001, 0.0107], ["C", 0.1683, 0.1692, 0.0118], ["C", 0.3321, 0.5013, 0.0148], ["C", 0.4968, 0.8338, 0.0122], ["C", 0.5012, 0.3372, 0.0115], ["C", 0.6642, 0.6669, 0.0135], ["C", 0.8328, 0.0024, 0.0113], ["C", 0.6666, 0.169, 0.0105], ["C", 0.8341, 0.5059, 0.0109], ["C", 0.0005, 0.8365, 0.0114], ["C", 0.9992, 0.3337, 0.0109], ["Si", 0.1655, 0.6668, 0.0477], ["Si", 0.3334, 0.0005, 0.0472], ["Si", 0.1675, 0.1667, 0.0478], ["Si", 0.3324, 0.4994, 0.0496], ["Si", 0.4983, 0.8338, 0.0491], ["Si", 0.5, 0.3331, 0.0477], ["Si", 0.6666, 0.6656, 0.0496], ["Si", 0.8346, 0.0019, 0.0486], ["Si", 0.6667, 0.1679, 0.0471], ["Si", 0.8339, 0.5011, 0.0473], ["Si", 0.0011, 0.8338, 0.0476], ["Si", 0.9992, 0.3336, 0.0475], ["C", 0.1667, 0.5, 0.0603], ["C", 0.3333, 0.8333, 0.0603], ["C", 0.1667, 1.0, 0.0603], ["C", 0.3333, 0.3333, 0.0603], ["C", 0.5, 0.6667, 0.0603], ["C", 0.5, 0.1667, 0.0603], ["C", 0.6667, 0.5, 0.0603], ["C", 0.8333, 0.8333, 0.0603], ["C", 0.6667, 1.0, 0.0603], ["C", 0.8333, 0.3333, 0.0603], ["C", 0.0, 0.6667, 0.0603], ["C", 0.0, 0.1667, 0.0603], ["Si", 0.1667, 0.5, 0.0966], ["Si", 0.3333, 0.8333, 0.0966], ["Si", 0.1667, 1.0, 0.0966], ["Si", 0.3333, 0.3333, 0.0966], ["Si", 0.5, 0.6667, 0.0966], ["Si", 0.5, 0.1667, 0.0966], ["Si", 0.6667, 0.5, 0.0966], ["Si", 0.8333, 0.8333, 0.0966], ["Si", 0.6667, 1.0, 0.0966], ["Si", 0.8333, 0.3333, 0.0966], ["Si", 0.0, 0.6667, 0.0966], ["Si", 0.0, 0.1667, 0.0966], ["C", 0.1667, 0.6667, 0.1087], ["C", 0.3333, 0.0, 0.1087], ["C", 0.1667, 0.1667, 0.1087], ["C", 0.3333, 0.5, 0.1087], ["C", 0.5, 0.8333, 0.1087], ["C", 0.5, 0.3333, 0.1087], ["C", 0.6667, 0.6667, 0.1087], ["C", 0.8333, 0.0, 0.1087], ["C", 0.6667, 0.1667, 0.1087], ["C", 0.8333, 0.5, 0.1087], ["C", 0.0, 0.8333, 0.1087], ["C", 0.0, 0.3333, 0.1087], ["Si", 0.1667, 0.6667, 0.145], ["Si", 0.3333, 0.0, 0.145], ["Si", 0.1667, 0.1667, 0.145], ["Si", 0.3333, 0.5, 0.145], ["Si", 0.5, 0.8333, 0.145], ["Si", 0.5, 0.3333, 0.145], ["Si", 0.6667, 0.6667, 0.145], ["Si", 0.8333, 0.0, 0.145], ["Si", 0.6667, 0.1667, 0.145], ["Si", 0.8333, 0.5, 0.145], ["Si", 0.0, 0.8333, 0.145], ["Si", 0.0, 0.3333, 0.145], ["C", 1.0, 0.5, 0.1569], ["C", 0.1667, 0.8333, 0.1569], ["C", 0.0, 0.0, 0.1569], ["C", 0.1667, 0.3333, 0.1569], ["C", 0.3333, 0.6667, 0.1569], ["C", 0.3333, 0.1667, 0.1569], ["C", 0.5, 0.5, 0.1569], ["C", 0.6667, 0.8333, 0.1569], ["C", 0.5, 1.0, 0.1569], ["C", 0.6667, 0.3333, 0.1569], ["C", 0.8333, 0.6667, 0.1569], ["C", 0.8333, 0.1667, 0.1569], ["Si", 1.0, 0.5, 0.1933], ["Si", 0.1667, 0.8333, 0.1933], ["Si", 0.0, 0.0, 0.1933], ["Si", 0.1667, 0.3333, 0.1933], ["Si", 0.3333, 0.6667, 0.1933], ["Si", 0.3333, 0.1667, 0.1933], ["Si", 0.5, 0.5, 0.1933], ["Si", 0.6667, 0.8333, 0.1933], ["Si", 0.5, 1.0, 0.1933], ["Si", 0.6667, 0.3333, 0.1933], ["Si", 0.8333, 0.6667, 0.1933], ["Si", 0.8333, 0.1667, 0.1933], ["C", 0.1667, 0.6667, 0.2054], ["C", 0.3333, 0.0, 0.2054], ["C", 0.1667, 0.1667, 0.2054], ["C", 0.3333, 0.5, 0.2054], ["C", 0.5, 0.8333, 0.2054], ["C", 0.5, 0.3333, 0.2054], ["C", 0.6667, 0.6667, 0.2054], ["C", 0.8333, 0.0, 0.2054], ["C", 0.6667, 0.1667, 0.2054], ["C", 0.8333, 0.5, 0.2054], ["C", 0.0, 0.8333, 0.2054], ["C", 0.0, 0.3333, 0.2054], ["H", 0.1667, 0.6667, 0.2259], ["H", 0.3333, 0.0, 0.2259], ["H", 0.1667, 0.1667, 0.2259], ["H", 0.3333, 0.5, 0.2259], ["H", 0.5, 0.8333, 0.2259], ["H", 0.5, 0.3333, 0.2259], ["H", 0.6667, 0.6667, 0.2259], ["H", 0.8333, 0.0, 0.2259], ["H", 0.6667, 0.1667, 0.2259], ["H", 0.8333, 0.5, 0.2259], ["H", 0.0, 0.8333, 0.2259], ["H", 0.0, 0.3333, 0.2259], ["O", 0.1302, 0.7941, 0.558], ["Sr", 0.1595, 0.5338, 0.5856], ["O", 0.096, 0.937, 0.8817], ["O", 0.9527, 0.6539, 0.6738], ["O", 0.8321, 0.1604, 0.9658], ["O", 0.7607, 0.5683, 0.7579], ["B", 0.9966, 0.0473, 0.7097], ["O", 0.2535, 0.7224, 0.6901], ["O", 0.3701, 0.7084, 0.8645], ["O", 0.4765, 0.522, 0.9711], ["B", 0.7766, 0.7598, 0.8284], ["O", 0.3511, 0.2018, 0.9075], ["B", 0.3967, 0.4428, 0.8205], ["O", 0.7064, 0.6886, 0.8477], ["O", 0.1917, 0.4444, 0.8731], ["B", 0.2816, 0.5743, 0.8687], ["B", 0.5139, 0.6783, 0.566], ["O", 0.7906, 0.1599, 0.5578], ["B", 0.4603, 0.6041, 0.9188], ["Sr", 0.6112, 0.5932, 0.7215], ["Sr", 0.8599, 0.8971, 0.7644], ["O", 0.0287, 0.0076, 0.6889], ["O", 0.0404, 0.625, 0.8655], ["O", 0.3772, 0.6757, 0.5571], ["O", 0.6999, 0.4074, 0.8227], ["O", 0.8592, 0.6638, 0.5557], ["O", 0.1659, 0.3605, 0.5575], ["O", 0.3416, 0.6322, 0.6221], ["O", 0.3833, 0.384, 0.842], ["B", 0.3881, 0.2082, 0.7248], ["Sr", 0.6026, 0.4158, 0.8722], ["O", 0.1606, 0.8312, 0.9663], ["O", 0.3297, 0.1595, 0.5595], ["O", 0.3879, 0.9966, 0.9065], ["Sr", 0.1428, 0.6725, 0.7869], ["Sr", 0.1393, 0.61, 0.6469], ["Sr", 0.6339, 0.8071, 0.8821], ["B", 0.3408, 0.5114, 0.9616], ["B", 0.9654, 0.9051, 0.8906], ["O", 0.3221, 0.0875, 0.7137], ["O", 0.9982, 0.012, 0.9683], ["O", 0.4482, 0.6691, 0.704], ["B", 0.3155, 0.0201, 0.7996], ["O", 0.3399, 0.1751, 0.9673], ["Sr", 0.1605, 0.0183, 0.9368], ["O", 0.3339, 0.6383, 0.9706], ["O", 0.3754, 0.1335, 0.7865], ["O", 0.953, 0.4764, 0.809], ["B", 0.4868, 0.7668, 0.7602], ["B", 0.8848, 0.6675, 0.7461], ["O", 0.6422, 0.8056, 0.5552], ["B", 0.3899, 0.1139, 0.8944], ["Sr", 0.3229, 0.7948, 0.9381], ["Sr", 0.1986, 0.2121, 0.874], ["O", 0.4503, 0.4784, 0.6177], ["O", 0.4173, 0.4942, 0.7981], ["B", 0.7092, 0.2365, 0.6144], ["B", 0.6574, 0.1641, 0.5662], ["O", 0.9841, 0.136, 0.6201], ["O", 0.6717, 0.3463, 0.9669], ["B", 0.8166, 0.5878, 0.6763], ["Sr", 0.2632, 0.8802, 0.8619], ["O", 0.5383, 0.6934, 0.5932], ["B", 0.9877, 0.6589, 0.565], ["Sr", 0.3413, 0.9927, 0.591], ["Sr", 0.8756, 0.5821, 0.9377], ["Sr", 0.0625, 0.9833, 0.6421], ["B", 0.8998, 0.0726, 0.9001], ["O", 0.5214, 0.7488, 0.924], ["O", 0.0473, 0.3856, 0.6232], ["O", 0.6808, 0.3405, 0.622], ["Sr", 0.563, 0.388, 0.7816], ["O", 0.8947, 0.7869, 0.6121], ["O", 0.8427, 0.8313, 0.8087], ["O", 0.9022, 0.9868, 0.8786], ["O", 0.6339, 0.1457, 0.5935], ["Sr", 0.1145, 0.8336, 0.7102], ["O", 0.5026, 0.98, 0.967], ["B", 0.0566, 0.5968, 0.8881], ["O", 0.6059, 0.7723, 0.7554], ["O", 0.9906, 0.53, 0.5551], ["Sr", 0.2081, 0.2326, 0.5903], ["O", 0.2108, 0.3742, 0.9702], ["O", 0.7698, 0.0492, 0.9083], ["O", 0.871, 0.7562, 0.7273], ["O", 0.5091, 0.5396, 0.5571], ["O", 0.6675, 0.303, 0.5571], ["O", 0.9753, 0.6355, 0.5924], ["O", 0.4152, 0.1394, 0.8684], ["O", 0.6806, 0.5226, 0.6791], ["Sr", 0.4793, 0.3195, 0.6453], ["Sr", 0.0415, 0.3493, 0.9375], ["B", 0.8288, 0.4423, 0.8169], ["Sr", 0.7986, 0.9569, 0.5898], ["O", 0.7002, 0.3858, 0.9109], ["O", 0.5262, 0.032, 0.5558], ["O", 0.9686, 0.0819, 0.7311], ["O", 0.3692, 0.7624, 0.7645], ["O", 0.8042, 0.6922, 0.9689], ["B", 0.9485, 0.2426, 0.6237], ["B", 0.9972, 0.7475, 0.6098], ["B", 0.439, 0.5988, 0.6125], ["O", 0.0018, 0.5021, 0.9669], ["O", 0.8918, 0.8217, 0.9111], ["O", 0.2505, 0.9017, 0.8121], ["O", 0.8001, 0.1969, 0.6265], ["O", 0.5127, 0.553, 0.9003], ["O", 0.2932, 0.1292, 0.6234], ["B", 0.3529, 0.6982, 0.6975], ["O", 0.3387, 0.5031, 0.9336], ["O", 0.0251, 0.7059, 0.7522], ["Sr", 0.6474, 0.1618, 0.9341], ["O", 0.031, 0.1586, 0.9109], ["Sr", 0.6828, 0.526, 0.5904], ["Sr", 0.7675, 0.8909, 0.9473], ["Sr", 0.5024, 0.3731, 0.9385], ["O", 0.4582, 0.3333, 0.7348], ["O", 0.084, 0.5866, 0.9116], ["O", 0.9949, 0.015, 0.5595], ["O", 0.1235, 0.8028, 0.6235]]}, "structure_after_r2scan": {"lattice_angstrom": [[9.228, 5.328, 0.0], [-9.228, 5.328, 0.0], [0.0, 0.0, 52.108]], "sites_fractional": [["Si", 0.9979, 0.5017, 0.5244], ["Si", 0.1625, 0.8289, 0.5261], ["Si", 0.0005, 0.0041, 0.5285], ["Si", 0.1666, 0.3371, 0.527], ["Si", 0.3414, 0.6684, 0.5255], ["Si", 0.332, 0.1648, 0.5281], ["Si", 0.501, 0.5037, 0.5257], ["Si", 0.6658, 0.8318, 0.5242], ["Si", 0.503, 0.0034, 0.5243], ["Si", 0.6667, 0.3295, 0.5253], ["Si", 0.8373, 0.6681, 0.5246], ["Si", 0.8265, 0.1655, 0.5265], ["C", 0.1707, 0.6666, 0.5141], ["C", 0.3308, 0.9974, 0.5149], ["C", 0.1673, 0.1689, 0.5152], ["C", 0.3343, 0.5004, 0.5135], ["C", 0.5013, 0.8357, 0.513], ["C", 0.4998, 0.3339, 0.5155], ["C", 0.6695, 0.6666, 0.5133], ["C", 0.8331, 0.0013, 0.515], ["C", 0.6666, 0.1673, 0.512], ["C", 0.8308, 0.4987, 0.5129], ["C", 0.0014, 0.8372, 0.5141], ["C", 0.9967, 0.3324, 0.5149], ["Si", 0.1682, 0.6668, 0.4776], ["Si", 0.332, 0.9992, 0.478], ["Si", 0.1668, 0.1669, 0.4786], ["Si", 0.3332, 0.4996, 0.4776], ["Si", 0.4999, 0.8338, 0.4771], ["Si", 0.4995, 0.3334, 0.4782], ["Si", 0.6675, 0.6663, 0.4773], ["Si", 0.8336, 0.0006, 0.4781], ["Si", 0.6671, 0.1669, 0.4768], ["Si", 0.8322, 0.4992, 0.4771], ["Si", 0.0006, 0.835, 0.4778], ["Si", 0.9989, 0.3326, 0.478], ["C", 0.1667, 0.5, 0.4656], ["C", 0.3333, 0.8333, 0.4656], ["C", 0.1667, 1.0, 0.4656], ["C", 0.3333, 0.3333, 0.4656], ["C", 0.5, 0.6667, 0.4656], ["C", 0.5, 0.1667, 0.4656], ["C", 0.6667, 0.5, 0.4656], ["C", 0.8333, 0.8333, 0.4656], ["C", 0.6667, 1.0, 0.4656], ["C", 0.8333, 0.3333, 0.4656], ["C", 0.0, 0.6667, 0.4656], ["C", 0.0, 0.1667, 0.4656], ["Si", 0.1667, 0.5, 0.4293], ["Si", 0.3333, 0.8333, 0.4293], ["Si", 0.1667, 1.0, 0.4293], ["Si", 0.3333, 0.3333, 0.4293], ["Si", 0.5, 0.6667, 0.4293], ["Si", 0.5, 0.1667, 0.4293], ["Si", 0.6667, 0.5, 0.4293], ["Si", 0.8333, 0.8333, 0.4293], ["Si", 0.6667, 1.0, 0.4293], ["Si", 0.8333, 0.3333, 0.4293], ["Si", 0.0, 0.6667, 0.4293], ["Si", 0.0, 0.1667, 0.4293], ["C", 0.1667, 0.6667, 0.4172], ["C", 0.3333, 0.0, 0.4172], ["C", 0.1667, 0.1667, 0.4172], ["C", 0.3333, 0.5, 0.4172], ["C", 0.5, 0.8333, 0.4172], ["C", 0.5, 0.3333, 0.4172], ["C", 0.6667, 0.6667, 0.4172], ["C", 0.8333, 0.0, 0.4172], ["C", 0.6667, 0.1667, 0.4172], ["C", 0.8333, 0.5, 0.4172], ["C", 0.0, 0.8333, 0.4172], ["C", 0.0, 0.3333, 0.4172], ["Si", 0.1667, 0.6667, 0.3809], ["Si", 0.3333, 0.0, 0.3809], ["Si", 0.1667, 0.1667, 0.3809], ["Si", 0.3333, 0.5, 0.3809], ["Si", 0.5, 0.8333, 0.3809], ["Si", 0.5, 0.3333, 0.3809], ["Si", 0.6667, 0.6667, 0.3809], ["Si", 0.8333, 0.0, 0.3809], ["Si", 0.6667, 0.1667, 0.3809], ["Si", 0.8333, 0.5, 0.3809], ["Si", 0.0, 0.8333, 0.3809], ["Si", 0.0, 0.3333, 0.3809], ["C", 1.0, 0.5, 0.369], ["C", 0.1667, 0.8333, 0.369], ["C", 0.0, 0.0, 0.369], ["C", 0.1667, 0.3333, 0.369], ["C", 0.3333, 0.6667, 0.369], ["C", 0.3333, 0.1667, 0.369], ["C", 0.5, 0.5, 0.369], ["C", 0.6667, 0.8333, 0.369], ["C", 0.5, 1.0, 0.369], ["C", 0.6667, 0.3333, 0.369], ["C", 0.8333, 0.6667, 0.369], ["C", 0.8333, 0.1667, 0.369], ["Si", 1.0, 0.5, 0.3326], ["Si", 0.1667, 0.8333, 0.3326], ["Si", 0.0, 0.0, 0.3326], ["Si", 0.1667, 0.3333, 0.3326], ["Si", 0.3333, 0.6667, 0.3326], ["Si", 0.3333, 0.1667, 0.3326], ["Si", 0.5, 0.5, 0.3326], ["Si", 0.6667, 0.8333, 0.3326], ["Si", 0.5, 1.0, 0.3326], ["Si", 0.6667, 0.3333, 0.3326], ["Si", 0.8333, 0.6667, 0.3326], ["Si", 0.8333, 0.1667, 0.3326], ["C", 0.1667, 0.6667, 0.3205], ["C", 0.3333, 0.0, 0.3205], ["C", 0.1667, 0.1667, 0.3205], ["C", 0.3333, 0.5, 0.3205], ["C", 0.5, 0.8333, 0.3205], ["C", 0.5, 0.3333, 0.3205], ["C", 0.6667, 0.6667, 0.3205], ["C", 0.8333, 0.0, 0.3205], ["C", 0.6667, 0.1667, 0.3205], ["C", 0.8333, 0.5, 0.3205], ["C", 0.0, 0.8333, 0.3205], ["C", 0.0, 0.3333, 0.3205], ["H", 0.1667, 0.6667, 0.3], ["H", 0.3333, 0.0, 0.3], ["H", 0.1667, 0.1667, 0.3], ["H", 0.3333, 0.5, 0.3], ["H", 0.5, 0.8333, 0.3], ["H", 0.5, 0.3333, 0.3], ["H", 0.6667, 0.6667, 0.3], ["H", 0.8333, 0.0, 0.3], ["H", 0.6667, 0.1667, 0.3], ["H", 0.8333, 0.5, 0.3], ["H", 0.0, 0.8333, 0.3], ["H", 0.0, 0.3333, 0.3], ["Si", 0.0007, 0.5004, 0.998], ["Si", 0.1652, 0.8327, 0.9977], ["Si", 0.0038, 0.0019, 0.9991], ["Si", 0.1716, 0.336, 0.0015], ["Si", 0.33, 0.6599, 0.0021], ["Si", 0.3354, 0.1674, 0.9984], ["Si", 0.4957, 0.5008, 0.0022], ["Si", 0.6643, 0.8324, 0.0088], ["Si", 0.4992, 0.9989, 0.9981], ["Si", 0.6689, 0.3365, 0.9981], ["Si", 0.8313, 0.672, 0.9991], ["Si", 0.8317, 0.167, 0.9975], ["C", 0.1663, 0.667, 0.0114], ["C", 0.3333, 0.9992, 0.0108], ["C", 0.1684, 0.1674, 0.0118], ["C", 0.3325, 0.4994, 0.0149], ["C", 0.4967, 0.832, 0.0124], ["C", 0.5015, 0.3352, 0.0115], ["C", 0.6644, 0.6655, 0.0134], ["C", 0.8333, 0.0008, 0.0114], ["C", 0.6663, 0.1668, 0.0106], ["C", 0.8347, 0.5038, 0.0108], ["C", 0.0005, 0.8345, 0.0115], ["C", 0.9995, 0.3319, 0.0109], ["Si", 0.1656, 0.6664, 0.0478], ["Si", 0.3333, 0.0002, 0.0473], ["Si", 0.1675, 0.1663, 0.048], ["Si", 0.3324, 0.4991, 0.0497], ["Si", 0.4984, 0.8333, 0.0493], ["Si", 0.5, 0.3329, 0.0478], ["Si", 0.6665, 0.6654, 0.0496], ["Si", 0.8343, 0.0011, 0.0488], ["Si", 0.6665, 0.1674, 0.0472], ["Si", 0.8342, 0.5009, 0.0473], ["Si", 0.0011, 0.8334, 0.0476], ["Si", 0.9992, 0.3332, 0.0475], ["C", 0.1667, 0.5, 0.0603], ["C", 0.3333, 0.8333, 0.0603], ["C", 0.1667, 1.0, 0.0603], ["C", 0.3333, 0.3333, 0.0603], ["C", 0.5, 0.6667, 0.0603], ["C", 0.5, 0.1667, 0.0603], ["C", 0.6667, 0.5, 0.0603], ["C", 0.8333, 0.8333, 0.0603], ["C", 0.6667, 1.0, 0.0603], ["C", 0.8333, 0.3333, 0.0603], ["C", 0.0, 0.6667, 0.0603], ["C", 0.0, 0.1667, 0.0603], ["Si", 0.1667, 0.5, 0.0966], ["Si", 0.3333, 0.8333, 0.0966], ["Si", 0.1667, 1.0, 0.0966], ["Si", 0.3333, 0.3333, 0.0966], ["Si", 0.5, 0.6667, 0.0966], ["Si", 0.5, 0.1667, 0.0966], ["Si", 0.6667, 0.5, 0.0966], ["Si", 0.8333, 0.8333, 0.0966], ["Si", 0.6667, 1.0, 0.0966], ["Si", 0.8333, 0.3333, 0.0966], ["Si", 0.0, 0.6667, 0.0966], ["Si", 0.0, 0.1667, 0.0966], ["C", 0.1667, 0.6667, 0.1087], ["C", 0.3333, 0.0, 0.1087], ["C", 0.1667, 0.1667, 0.1087], ["C", 0.3333, 0.5, 0.1087], ["C", 0.5, 0.8333, 0.1087], ["C", 0.5, 0.3333, 0.1087], ["C", 0.6667, 0.6667, 0.1087], ["C", 0.8333, 0.0, 0.1087], ["C", 0.6667, 0.1667, 0.1087], ["C", 0.8333, 0.5, 0.1087], ["C", 0.0, 0.8333, 0.1087], ["C", 0.0, 0.3333, 0.1087], ["Si", 0.1667, 0.6667, 0.145], ["Si", 0.3333, 0.0, 0.145], ["Si", 0.1667, 0.1667, 0.145], ["Si", 0.3333, 0.5, 0.145], ["Si", 0.5, 0.8333, 0.145], ["Si", 0.5, 0.3333, 0.145], ["Si", 0.6667, 0.6667, 0.145], ["Si", 0.8333, 0.0, 0.145], ["Si", 0.6667, 0.1667, 0.145], ["Si", 0.8333, 0.5, 0.145], ["Si", 0.0, 0.8333, 0.145], ["Si", 0.0, 0.3333, 0.145], ["C", 1.0, 0.5, 0.1569], ["C", 0.1667, 0.8333, 0.1569], ["C", 0.0, 0.0, 0.1569], ["C", 0.1667, 0.3333, 0.1569], ["C", 0.3333, 0.6667, 0.1569], ["C", 0.3333, 0.1667, 0.1569], ["C", 0.5, 0.5, 0.1569], ["C", 0.6667, 0.8333, 0.1569], ["C", 0.5, 1.0, 0.1569], ["C", 0.6667, 0.3333, 0.1569], ["C", 0.8333, 0.6667, 0.1569], ["C", 0.8333, 0.1667, 0.1569], ["Si", 1.0, 0.5, 0.1933], ["Si", 0.1667, 0.8333, 0.1933], ["Si", 0.0, 0.0, 0.1933], ["Si", 0.1667, 0.3333, 0.1933], ["Si", 0.3333, 0.6667, 0.1933], ["Si", 0.3333, 0.1667, 0.1933], ["Si", 0.5, 0.5, 0.1933], ["Si", 0.6667, 0.8333, 0.1933], ["Si", 0.5, 1.0, 0.1933], ["Si", 0.6667, 0.3333, 0.1933], ["Si", 0.8333, 0.6667, 0.1933], ["Si", 0.8333, 0.1667, 0.1933], ["C", 0.1667, 0.6667, 0.2054], ["C", 0.3333, 0.0, 0.2054], ["C", 0.1667, 0.1667, 0.2054], ["C", 0.3333, 0.5, 0.2054], ["C", 0.5, 0.8333, 0.2054], ["C", 0.5, 0.3333, 0.2054], ["C", 0.6667, 0.6667, 0.2054], ["C", 0.8333, 0.0, 0.2054], ["C", 0.6667, 0.1667, 0.2054], ["C", 0.8333, 0.5, 0.2054], ["C", 0.0, 0.8333, 0.2054], ["C", 0.0, 0.3333, 0.2054], ["H", 0.1667, 0.6667, 0.2259], ["H", 0.3333, 0.0, 0.2259], ["H", 0.1667, 0.1667, 0.2259], ["H", 0.3333, 0.5, 0.2259], ["H", 0.5, 0.8333, 0.2259], ["H", 0.5, 0.3333, 0.2259], ["H", 0.6667, 0.6667, 0.2259], ["H", 0.8333, 0.0, 0.2259], ["H", 0.6667, 0.1667, 0.2259], ["H", 0.8333, 0.5, 0.2259], ["H", 0.0, 0.8333, 0.2259], ["H", 0.0, 0.3333, 0.2259], ["O", 0.1337, 0.7953, 0.558], ["Sr", 0.1622, 0.5284, 0.5851], ["O", 0.0954, 0.9155, 0.8834], ["O", 0.9551, 0.5869, 0.6797], ["O", 0.8314, 0.1549, 0.9663], ["O", 0.7695, 0.5256, 0.7623], ["B", 0.0149, 0.0002, 0.7123], ["O", 0.2673, 0.6751, 0.6923], ["O", 0.3772, 0.6884, 0.8639], ["O", 0.4769, 0.5177, 0.971], ["B", 0.7966, 0.7313, 0.8302], ["O", 0.3617, 0.1926, 0.9073], ["B", 0.4227, 0.4378, 0.8216], ["O", 0.7187, 0.6642, 0.8491], ["O", 0.1938, 0.4258, 0.8721], ["B", 0.2885, 0.5546, 0.8682], ["B", 0.515, 0.6759, 0.5659], ["O", 0.7894, 0.1572, 0.5582], ["B", 0.4602, 0.5957, 0.9191], ["Sr", 0.6167, 0.5362, 0.7245], ["Sr", 0.8581, 0.851, 0.7663], ["O", 0.0515, 0.9618, 0.692], ["O", 0.0286, 0.5964, 0.8633], ["O", 0.3773, 0.6738, 0.5573], ["O", 0.7237, 0.3753, 0.8283], ["O", 0.8627, 0.6644, 0.5561], ["O", 0.1667, 0.3556, 0.5578], ["O", 0.3451, 0.6177, 0.6227], ["O", 0.3954, 0.3768, 0.843], ["B", 0.3869, 0.1555, 0.7345], ["Sr", 0.6087, 0.4001, 0.8745], ["O", 0.1597, 0.8271, 0.9665], ["O", 0.3316, 0.154, 0.5591], ["O", 0.3912, 0.9828, 0.9063], ["Sr", 0.1471, 0.619, 0.7912], ["Sr", 0.1451, 0.5898, 0.6473], ["Sr", 0.6449, 0.7939, 0.8831], ["B", 0.3408, 0.5065, 0.962], ["B", 0.9643, 0.8904, 0.8908], ["O", 0.3067, 0.0308, 0.7259], ["O", 0.9988, 0.0093, 0.9684], ["O", 0.4379, 0.589, 0.7058], ["B", 0.342, 0.9755, 0.8028], ["O", 0.3393, 0.1717, 0.9676], ["Sr", 0.163, 0.0143, 0.9381], ["O", 0.3344, 0.6336, 0.9709], ["O", 0.4122, 0.0921, 0.7909], ["O", 0.961, 0.4094, 0.8123], ["B", 0.4804, 0.7048, 0.7602], ["B", 0.894, 0.6202, 0.7499], ["O", 0.6421, 0.8045, 0.5553], ["B", 0.3937, 0.0995, 0.8942], ["Sr", 0.3214, 0.786, 0.9392], ["Sr", 0.2022, 0.195, 0.8744], ["O", 0.4766, 0.4861, 0.6195], ["O", 0.4563, 0.4853, 0.7989], ["B", 0.7148, 0.2301, 0.6134], ["B", 0.656, 0.1626, 0.5657], ["O", 0.9901, 0.1242, 0.6211], ["O", 0.6728, 0.3415, 0.9671], ["B", 0.8189, 0.5232, 0.6804], ["Sr", 0.2644, 0.8562, 0.8649], ["O", 0.5409, 0.6916, 0.5933], ["B", 0.9924, 0.6603, 0.5651], ["Sr", 0.343, 0.9839, 0.589], ["Sr", 0.879, 0.5748, 0.9389], ["Sr", 0.0706, 0.9766, 0.6428], ["B", 0.9067, 0.0641, 0.9001], ["O", 0.5216, 0.7409, 0.9236], ["O", 0.0447, 0.3721, 0.623], ["O", 0.7024, 0.3396, 0.6233], ["Sr", 0.5838, 0.3499, 0.7879], ["O", 0.8981, 0.7812, 0.6136], ["O", 0.8689, 0.7987, 0.8106], ["O", 0.9123, 0.9806, 0.8782], ["O", 0.6262, 0.1467, 0.5932], ["Sr", 0.1228, 0.7778, 0.7133], ["O", 0.4993, 0.9738, 0.9674], ["B", 0.0447, 0.5746, 0.8864], ["O", 0.605, 0.7242, 0.7551], ["O", 0.9935, 0.5301, 0.5554], ["Sr", 0.1954, 0.2089, 0.5878], ["O", 0.2116, 0.3701, 0.9704], ["O", 0.7761, 0.0389, 0.9082], ["O", 0.8799, 0.7084, 0.7312], ["O", 0.5105, 0.5379, 0.5573], ["O", 0.6686, 0.3028, 0.5569], ["O", 0.9847, 0.6373, 0.5928], ["O", 0.4122, 0.1196, 0.8679], ["O", 0.683, 0.4627, 0.6831], ["Sr", 0.4887, 0.3102, 0.6436], ["Sr", 0.0387, 0.3366, 0.9387], ["B", 0.8468, 0.3946, 0.8221], ["Sr", 0.7979, 0.9518, 0.5894], ["O", 0.7085, 0.3757, 0.9119], ["O", 0.5266, 0.0302, 0.5555], ["O", 0.9802, 0.0344, 0.7331], ["O", 0.3586, 0.6903, 0.7645], ["O", 0.8043, 0.6866, 0.969], ["B", 0.9507, 0.2284, 0.6229], ["B", 0.997, 0.737, 0.6118], ["B", 0.4502, 0.5954, 0.613], ["O", 0.0053, 0.4977, 0.967], ["O", 0.8803, 0.8074, 0.9105], ["O", 0.2684, 0.8553, 0.8142], ["O", 0.7997, 0.1735, 0.6226], ["O", 0.515, 0.5425, 0.9012], ["O", 0.2973, 0.1188, 0.6227], ["B", 0.3542, 0.6333, 0.6992], ["O", 0.3375, 0.4972, 0.9337], ["O", 0.0315, 0.6485, 0.7552], ["Sr", 0.6493, 0.1521, 0.9354], ["O", 0.0375, 0.1494, 0.9112], ["Sr", 0.6872, 0.5168, 0.5893], ["Sr", 0.7679, 0.8822, 0.9485], ["Sr", 0.5041, 0.3661, 0.9397], ["O", 0.4699, 0.2842, 0.7421], ["O", 0.0812, 0.5773, 0.9097], ["O", 0.9948, 0.0121, 0.5596], ["O", 0.1132, 0.78, 0.6281]]}, "definitions": "The barrier for holes is the channel's valence edge less the insulator's, and that for electrons is the insulator's conduction edge less the channel's. By our own rule, the glass's valence edge passes over one filled level for every 20 anions, which in oxides usually puts it 0.2 to 0.7 eV under the highest, and with nitrogen can put it further. Its conduction edge passes over up to as many empty levels that are spread over fewer than ten atoms.", "run_times": ["r²SCAN and HSE06 on the channel's crystal (8 atoms): 8 s on 16 vCPUs (Intel Xeon).", "melt, quench and vibrations of the glass with PET-MAD, 6 runs (117 atoms): 2,378 to 2,568 s each on 4 vCPUs (AMD EPYC).", "r²SCAN relaxation of the glass in the DFT code, 6 runs (117 atoms): 240 to 799 s each on 16 vCPUs (AMD EPYC, Intel Xeon).", "levels of the glass in the DFT code, once with HSE06 and twice with dielectric-dependent PBE0, 6 runs (117 atoms): 255 to 711 s each on 16 vCPUs (AMD EPYC, Intel Xeon).", "melt and quench of the insulator on the channel with PET-MAD, 10 runs (288 atoms): 840 to 2,467 s each on 16 vCPUs (AMD EPYC, Intel Xeon).", "r²SCAN relaxation of the stack in the DFT code, 10 runs (384 atoms): 297 to 663 s each on 16 vCPUs (AMD EPYC, Intel Xeon)."]}